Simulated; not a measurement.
{"formula": "RaGdCuSe3", "space_group": "Cmcm", "property": "refractive index and optical absorption", "method": {"name": "r²SCAN+rVV10 by independent particles, moved to HSE06's gap, without excitons, local fields, phonons or spin–orbit coupling", "program": "dft", "known_error": "We have no test on magnets, and in our tests on 54 other crystals with direct gaps over 1.2 eV, it missed the refractive index measured below the gap by 3% on average."}, "notes": ["In a magnet one shift for all transitions is crude, and those within an ion's own shell, which colour many such crystals, are missing. r²SCAN+rVV10 misplaces the f levels of Gd, so the transitions from or to them are unreliable.", "The onsets share the error of HSE06's gap. In our tests on 80 compounds of Cu or Ag, HSE06 missed the measured gap by 0.35 eV on average, and was usually too narrow.", "The remaining notes are on the crystal's structure and ground state.", "Nearly all the compounds of Ra from which the hull is built are copies of like elements' compounds, so a missing competing phase is likelier than usual.", "The gap in r²SCAN+rVV10 is typically 20 to 30% too narrow, by our tests.", "r²SCAN+rVV10 can choose the wrong magnetic order, or give one to a crystal that really has none."], "caution": "Some of these results are doubtful; see the notes after them.", "values": {"refractive_index_at_long_wavelengths": 2.55, "electronic_permittivity": 6.49, "refractive_index_at_589_nm": 2.75, "refractive_index_at_589_nm_by_polarisation": {"along a": 2.78, "along b": 2.67, "along c": 2.8}, "birefringence_at_long_wavelengths": 0.097, "birefringence_at_589_nm": 0.121, "abbe_number": null, "onset_of_direct_absorption_at_1_per_μm_eV": 2.56, "onset_above_band_gap_eV": 0.7, "onset_of_direct_absorption_at_10_per_μm_eV": 3.21, "direct_absorption_at_589_nm_per_μm": 0, "efficiency_of_an_ideal_solar_cell_0.5_μm_thick_by_direct_absorption_percent": 8.1}, "structure": {"cell": {"a": 4.204, "b": 14.233, "c": 10.713}, "sites": [["Ra", "4c", 0, 0.2558, 0.25], ["Gd", "4a", 0, 0, 0], ["Cu", "4c", 0, 0.5346, 0.25], ["Se", "4c", 0, 0.9367, 0.25], ["Se", "8f", 0, 0.3671, 0.5615]], "relaxed_in": "r²SCAN+rVV10", "starting_structure": "a guess, made by putting other elements into another crystal's structure, with its cell estimated from like compounds, by learned potentials and a fit to DFT's volumes"}, "ground_state": {"method": "r²SCAN+rVV10", "program": "dft", "energy_above_hull_meV_per_atom": 0, "magnetic_order": "antiferromagnetic"}, "notes_on_the_results": {"notes": ["Every transition is moved up by 0.64 eV, which makes the least direct gap 2.15 eV, as in HSE06. The band gap in HSE06 is 1.86 eV, and without phonons nothing is absorbed between the two.", "The transition across r²SCAN+rVV10's least direct gap is forbidden or nearly so: its Kane energy 2|p|²/m is under 0.01 eV. The first transition at that point whose mean Kane energy is 1 eV or more lies 1.38 eV higher.", "Direct absorption that is under 1 per μm, but can still matter in a thick piece, begins at the least direct gap of 2.15 eV.", "Some polarisation reaches 1 per μm at 2.50 eV, and at 2.90 eV all of them do, a spread of 0.41 eV. By axis, it is first reached at 2.67 eV along a, 2.50 eV along b and 2.90 eV along c.", "Up to 9 eV, the mean ε₂, smoothed by 0.1 eV, has peaks of 8.5 at 4.3 eV and 8.7 at 7.4 eV.", "The mean index rises by 0.2241 from 656 to 486 nm, for an Abbe number of 7.8, which doesn't count, since the crystal absorbs at or near those wavelengths.", "Sunlight (AM1.5G) offers 18.0 mA/cm² above the band gap of 1.86 eV, of which a film 500 nm thick on a mirror, with no reflection at its front, absorbs 5.8 by direct transitions. With only the radiative loss of a perfect absorber with that gap, a film's efficiency would be 8.1%.", "Spin–orbit coupling, which is left out, narrows the band gap by an estimated 0.06 eV, and may move the onsets by as much. The absorption at 589 nm could then be much stronger."]}, "run_times": {"this_property": ["HSE06 single point with band energies (24 atoms, 6 k-points, bands at 1 k-point, spin-polarised): 3.9 min on 32 vCPUs (Intel Xeon).", "r²SCAN+rVV10 single point with independent-particle optics, 2 runs (24 atoms, 72 k-points, spin-polarised): 4.1 min (1 k-point for the optics, 111 empty bands) and 74 min (183 empty bands, k·p interpolation between the k-points) on 16 vCPUs (Intel Xeon).", "Together these used 23 vCPU-hours."]}}